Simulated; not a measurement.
{"property": "how strain changes a hop's barrier", "host": "quartz-type GeO2", "formula": "GeO2", "defect": "an interstitial La", "symbol": "La_i", "method": "Plane-wave PAW DFT, in a supercell of 126 sites with one k-point away from Γ, Gaussian smearing of 0.01 eV and no symmetry, at 0 K and without vibrations, dispersion or spin–orbit coupling. The starts are the lowest form and the highest saddle of the lowest path for long-range travel that a search with elastic bands had found in r²SCAN, without strain and with an older build. r²SCAN relaxed the atoms to 0.005 eV/Å without strain, and to 0.01 at each strain of the series. The saddle, to twice those forces, came from a minimum-mode search that tested its curvature and order once but not its ends, and was mostly followed by relaxations across that mode and our own Newton steps along it. HSE06 and PBEsol each moved the atoms again, without strain. Each method has its own lattice and elastic constants, and its cutoff's middle is 570 eV in r²SCAN, 510 eV in HSE06 and 510 eV in PBEsol. Each relaxed cell was searched for lower electronic states. A strained one starts from the unstrained structure and magnetic order, so another form may come lower under strain. Dipoles come from the stress less the perfect supercell's, averaged over the defect's own symmetry. Charged formation energies have Kumagai and Oba's correction, with r²SCAN's static permittivity and its slope in the strain. Their dipoles take the band edge's own slope, in place of the program's estimated offset. A barrier is a plain difference of energies.", "known_error": "This kind missed its check against measurements. The main methods missed five measured migration volumes, all small, by 93% of their mean size on average. Only one was in a host with a gap, germanium, where r²SCAN has the right sign but over twice the size. No saddle's anisotropy was checked. A migration volume can depend on the supercell's size, mostly in oxides and Ge. In r²SCAN a larger supercell changed 13 of 77 migration volumes by over 10% and 0.5 Å³, with a median of 19% among those. Ten of them were among the 32 in oxides, and two among the five in Ge.", "definitions": "Strain and stress are positive in tension. The conventional cell's a lies along x and its b in the plane of x and y, and tensors are listed as xx, yy, zz, yz, xz and xy. The elastic dipole is minus the formation energy's slope in the strain, with the atoms' chemical potentials fixed. The relaxation volume is that energy's slope in the pressure, where 1 Å³ is 6.24 meV/GPa. It's the crystal's change of volume at a fixed number of sites. An atom's listed neighbours are only its nearest, and may leave out bonds that are over about a tenth longer. A charged defect's values depend on where its electrons go, and have the Fermi level tied to the valence band's top unless they name the conduction band. Where a strain splits either edge, dipoles and slopes take its mean. The barrier is the saddle's energy over the lowest form's, which needn't lie beside it, and leaves out the defect's formation. The migration dipole is the saddle's less the mean over the lowest form's orientations, and a positive migration volume means that pressure raises the barrier. Under biaxial strain the crystal is a film on the named plane with a free face, and under uniaxial stress a bar along the named direction with free sides, both by linear elasticity. Slopes are for the printed orientation under each equivalent plane or direction. The series takes at each sign the one that lowers the energy most, as if the defect could turn, and does so for the form and the saddle separately, so it gives the easiest copy of this hop, which needn't be enough for long-range travel. The barrier's slopes hold only while a strain splits the lowest form's orientations by less than kT.", "notes": ["The search for this path had a higher r²SCAN barrier in a larger supercell, so the barrier here, and any rate from it, probably depends on the cell's size.", "Another form lay within 0.15 eV of the lowest, and could fall below it under strain.", "This charge needn't be the stable one at a given Fermi level.", "Without strain, one such path runs only along one line, or any equivalent one, and the search found none as low that spreads further.", "In r²SCAN even the far atoms around the saddle moved by a mean 0.11 Å, so its dipole probably depends on the supercell."], "host_crystal": {"space_group": "P3_121", "a_b_c_Å": {"r²SCAN": [4.987, 4.987, 5.675], "HSE06": [5.066, 5.066, 5.698], "PBEsol": [4.989, 4.989, 5.691]}, "volume_per_atom_Å3": {"r²SCAN": 13.58, "HSE06": 14.07, "PBEsol": 13.63}, "bulk_modulus_GPa": {"r²SCAN": 40, "HSE06": 37, "PBEsol": 36}, "elastic_constants_in_r²SCAN_GPa": {"C11": 62, "C12": 24, "C13": 25, "C33": 111, "C44": 34, "C66": 19}, "band_gap_eV": {"r²SCAN": 4.22, "HSE06": 5.51, "PBEsol": 3.38}, "gap_under_pressure_meV_per_GPa": {"r²SCAN": 41.7, "HSE06": 56.0, "PBEsol": 31.1}}, "lowest_form": {"charge": 3, "net_spin_μB": 0, "structure_in_r²SCAN": {"point_group_within_0.1_Å": "1", "in_words": "One La lies between the sites, with 2 O at 2.32 to 2.33 Å, 6 O at 2.51 to 2.71 Å and 6 Ge at 3.13 to 3.33 Å. One O has 2 Ge at 1.81 Å and 1 La at 2.32 Å, and lies 0.61 Å from a site of O, which in the perfect crystal has 2 neighbours at a mean 1.75 Å. The host's other largest moves are O by 0.60 Å, Ge by 0.51 Å, O by 0.49 Å and Ge by 0.48 Å.", "nearest_atoms_Å": ["O 1.04 0.48 0.17", "La -1.04 -0.48 -0.17", "Ge 1.97 -0.91 0.86", "Ge 0.98 1.69 -1.18", "O -2.93 -1.81 -0.43", "O -0.22 0.78 -2.18", "O -2.46 -0.57 1.91", "O -0.57 -2.66 -1.52", "O 0.59 -1.98 1.27", "O -2.67 1.22 -1.44", "O -1.64 1.78 1.18", "O 2.53 1.91 -1.82", "Ge -3.89 -1.14 0.95", "Ge -2.18 -3.33 -1.09", "Ge -1.82 1.00 -3.00", "Ge -1.86 0.93 2.73"]}, "Bader_charges_and_volumes_in_r²SCAN": "La +2.24 e and 18.0 Å³; O -1.31 e and 13.6 Å³; the perfect host's Ge +2.56 e and 7.6 Å³; the perfect host's O -1.28 e and 16.6 Å³", "elastic_dipole_eV": {"r²SCAN": [9.5, 2.7, 6.2, 0.2, 0.7, 5.4], "HSE06": [7.1, 1.3, 3.8, -0.4, -0.5, 4.5], "PBEsol": [8.7, 2.2, 5.7, 0.3, 0.7, 5.1]}, "relaxation_volume_Å3": {"r²SCAN": 24.6, "HSE06": 17.9, "PBEsol": 24.3}, "relaxation_volume_with_the_Fermi_level_at_the_conduction_band_Å3": {"r²SCAN": 44.6, "HSE06": 44.8, "PBEsol": 39.2}}, "saddle": {"charge": 3, "net_spin_μB": 0, "structure_in_r²SCAN": {"point_group_within_0.1_Å": "1", "in_words": "One La lies between the sites, with 4 O at 2.32 to 2.38 Å, 2 O at 2.81 to 2.92 Å and 4 Ge at 3.09 to 3.16 Å. One O has 2 Ge at 1.82 to 1.83 Å and 1 La at 2.32 Å, and lies 0.56 Å from a site of O, which in the perfect crystal has 2 neighbours at a mean 1.75 Å. The host's other largest moves are Ge by 0.75 Å, O by 0.59 Å, O by 0.58 Å and O by 0.53 Å.", "nearest_atoms_Å": ["O 0.09 -1.13 -0.25", "La -0.09 1.13 0.25", "Ge -1.59 -1.57 0.30", "Ge 1.21 -1.53 -1.64", "O -2.12 0.12 0.75", "O 1.38 2.52 1.51", "O 0.41 3.10 -0.98", "O -2.33 -2.03 -1.16", "O -1.60 1.59 -2.07", "O 1.13 -0.01 2.65", "Ge -1.26 3.29 -1.69", "Ge 1.50 3.86 0.27", "Ge 2.37 1.18 2.24", "O -1.56 1.43 3.05"]}, "Bader_charges_and_volumes_in_r²SCAN": "La +2.24 e and 19.1 Å³; O -1.31 e and 14.0 Å³", "elastic_dipole_eV": {"r²SCAN": [2.3, 9.7, 3.4, -2.1, 2.8, 6.5], "HSE06": [1.0, 8.0, 0.9, -1.9, 2.0, 6.0], "PBEsol": [1.7, 8.7, 3.0, -2.0, 2.5, 6.2]}, "relaxation_volume_Å3": {"r²SCAN": 22.4, "HSE06": 16.2, "PBEsol": 21.3}, "relaxation_volume_with_the_Fermi_level_at_the_conduction_band_Å3": {"r²SCAN": 42.4, "HSE06": 43.1, "PBEsol": 36.3}}, "hop": {"largest_moves_between_its_ends": "La by (-0.9, 0.5, 1.9) Å", "barrier_eV": {"r²SCAN": 0.36, "HSE06": 0.41, "PBEsol": 0.39}, "migration_dipole_eV": {"r²SCAN": [-3.8, 3.6, -2.8, -2.1, 2.8, 6.5], "HSE06": [-3.2, 3.8, -2.9, -1.9, 2.0, 6.0], "PBEsol": [-3.7, 3.3, -2.7, -2.0, 2.5, 6.2]}, "migration_volume_Å3": {"r²SCAN": -2.1, "HSE06": -1.5, "PBEsol": -2.8}, "slopes_of_the_barrier": {"meV_per_%_of_biaxial_strain": {"(0 0 1)": {"r²SCAN": -12, "HSE06": -18, "PBEsol": -8}}, "meV_per_%_of_strain_under_uniaxial_stress": {"[1 0 0]": {"r²SCAN": 45, "HSE06": 39, "PBEsol": 44}, "[1 1 0]": {"r²SCAN": -103, "HSE06": -97, "PBEsol": -97}, "[0 1 0]": {"r²SCAN": 46, "HSE06": 37, "PBEsol": 45}}}, "classical_rates_with_an_assumed_prefactor_of_1e13_per_s": {"at_400_°C": {"log10_of_hops_per_s": {"r²SCAN": 10.3, "HSE06": 10.0, "PBEsol": 10.1}, "factor_at_1_GPa_of_pressure": {"r²SCAN": 1.3, "HSE06": 1.2, "PBEsol": 1.4}, "range_of_the_methods_in_decades": 0.3}}}, "agreement_of_the_methods": "Each of the defect's volumes and slopes has 3 methods. Of the 9 that aren't close to zero, they agree on every sign, and their range is a median 20% of the largest size.", "series_in_r²SCAN": {"hydrostatic_pressure": {"volume_change_%": [-1.5, 0.0, 1.5], "pressure_GPa": [0.62, 0.0, -0.58], "lowest_form": {"mean_distance_from_La_to_its_5_nearest_O_Å": [2.45, 2.454, 2.458]}, "saddle": {"mean_distance_from_La_to_its_4_nearest_O_Å": [2.345, 2.349, 2.353]}, "barrier_eV": [0.357, 0.365, 0.372]}, "biaxial_strain_on_(0 0 1)": {"strain_%": [-2.0, -1.0, 0.0, 1.0, 2.0], "stress_GPa": [-1.6, -0.77, 0.0, 0.72, 1.4], "volume_change_per_unit_strain": 1.54, "lowest_form": {"mean_distance_from_La_to_its_5_nearest_O_Å": [2.449, 2.452, 2.454, 2.456, 2.457]}, "saddle": {"mean_distance_from_La_to_its_4_nearest_O_Å": [2.337, 2.343, 2.349, 2.356, 2.362]}, "barrier_eV": [0.378, 0.374, 0.365, 0.351, 0.332]}, "uniaxial_stress_along_[1 0 0]_unless_another_is_named": {"strain_%": [-1.0, 0.0, 1.0], "stress_GPa": [-0.51, 0.0, 0.51], "volume_change_per_unit_strain": 0.52, "lowest_form": {"direction": ["[0 1 0]", null, "[1 0 0]"], "mean_distance_from_La_to_its_5_nearest_O_Å": [2.453, 2.454, 2.455]}, "saddle": {"direction": ["[0 1 0]", null, "[1 1 0]"], "mean_distance_from_La_to_its_4_nearest_O_Å": [2.35, 2.349, 2.356]}, "barrier_eV": [0.405, 0.365, 0.305]}}, "run_times": ["r²SCAN relaxation and search for lower states of the perfect supercell, in the DFT code (126 atoms): 163 s on 8 vCPUs (AMD EPYC).", "r²SCAN relaxation and search for lower states, in the DFT code (127 atoms): 169 s on 8 vCPUs (AMD EPYC 9755).", "r²SCAN relaxations and searches for lower states under strain of the perfect supercell, in the DFT code, 5 runs (126 atoms): 282 to 510 s each on 8 vCPUs (AMD EPYC).", "r²SCAN relaxations and searches for lower states under strain, in the DFT code (127 atoms): 1,127 s on 8 vCPUs (AMD EPYC 9755).", "r²SCAN saddle search and search for lower states, in the DFT code (127 atoms): 678 s on 8 vCPUs (AMD EPYC 9755).", "r²SCAN saddle searches and searches for lower states under strain, in the DFT code (127 atoms): 1,948 s on 8 vCPUs (AMD EPYC 9845).", "HSE06 relaxation and search for lower states of the perfect supercell, in the DFT code (126 atoms): 28 s on one H200.", "HSE06 relaxation and search for lower states, in the DFT code (127 atoms): 37 s on one H100.", "HSE06 saddle search and search for lower states, in the DFT code (127 atoms): 29 s on one H100.", "PBEsol relaxation and search for lower states of the perfect supercell, in the DFT code (126 atoms): 83 s on 8 vCPUs (AMD EPYC).", "PBEsol relaxation and search for lower states, in the DFT code (127 atoms): 110 s on 8 vCPUs (AMD EPYC 9755).", "PBEsol saddle search and search for lower states, in the DFT code (127 atoms): 202 s on 8 vCPUs (AMD EPYC 9845)."]}